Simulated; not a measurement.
{"formula": "YP5", "space_group": "P2_1/m", "property": "point defect", "of": {"defect": "interstitial H"}, "method": {"name": "r²SCAN supercell at one k-point, searched from several starting structures in PBEsol, corrected for its size, and set against HSE06's band edges", "program": "VASP 6.6.1, with our DFT code for the band edges and the permittivity, and pydefect 0.10.1 for the correction", "known_error": "Hydrogen's levels were 0.07 eV from measured ones on average in eight semiconductors; formation energies were 0.5 eV off for Schottky and Frenkel pairs, nearly all in halides, and a like calculation of neutral oxygen vacancies was 0.8 eV off."}, "notes": ["Charges from +1 to −1 were calculated, in a supercell of 48 atoms whose images lie 10.2 Å apart. There, at one mean-value k-point, away from Γ, VASP relaxed 13 defect structures with PBEsol, and then, with r²SCAN, the best at each charge that the defect held. A relaxation stops, often at its first step in the second functional, once it is predicted to gain under 4 meV more in the first or 8 meV in the second, and that gain is counted. One that runs out of steps may have up to 50 meV left. The size correction (after Kumagai and Oba) uses a static permittivity of 12.4 to 14.7 by axis.", "H₂ is taken as no richer than at 1000 K and 1 bar, and all else is at 0 K.", "Only its likeliest places were calculated, so a lower one may have been missed. Only the nearest neighbours are listed, so longer bonds may be left out."], "caution": "The crystal's structure or ground state is in some doubt; see the notes after the results.", "values": {"host_band_gap_eV": 0.71, "stable_charges": [1, 0], "transition_levels": [{"charges": "+1/0", "above_valence_band_eV": 0.67, "below_conduction_band_eV": 0.04, "kind": "shallow donor"}], "formation_energy_with_fermi_level_at_valence_band_top_eV": {"+1": 0.59, "0": 1.25, "-1": 2.41}, "formation_energy_with_fermi_level_in_mid_gap_eV": 0.94, "growth_for_these_energies": {"favours_the_defect": "most", "chemical_potentials_from_elements_at_0_K_eV": {"H": -0.71}, "in_equilibrium_with": ["H₂ gas at 1000 K and 1 bar"]}}, "structure": {"cell": {"a": 4.97, "b": 9.419, "c": 5.367, "beta": 102.24}, "sites": [["Y", "2e", 0.003, 0.25, 0.3475], ["P", "2e", 0.2809, 0.25, 0.8936], ["P", "4f", 0.2881, 0.5287, 0.4035], ["P", "4f", 0.3847, 0.5919, 0.0456]], "relaxed_in": "r²SCAN", "starting_structure": "a calculated one from the Materials Project"}, "ground_state": {"method": "r²SCAN", "program": "our DFT code", "energy_above_hull_meV_per_atom": 0, "magnetic_order": "none"}, "notes_on_the_results": {"notes": ["Aligned by the mean electrostatic potential, HSE06's valence-band top lies 0.30 eV below r²SCAN's, and its conduction-band bottom 0.07 eV above r²SCAN's, whose gap is 0.34 eV with the supercell's settings. Unless it is said below, a deep level stays put while those edges move, so its depth changes by that edge's shift.", "The level (+1/0) is shallow: no deeper state of its electron was found by a search that began in PBEsol, and a hydrogen-like model with a calculated band mass of 0.49 free-electron masses binds it by roughly 0.038 eV. No negative state was found to be stable in the gap (though the crossing (+1/−1) lies only 0.20 eV inside the conduction band).", "At a charge of +1, it has 1 P at 1.42 Å.", "At a charge of −1 it or the atoms near it can rearrange, but the best such structure that was found misses being stable by 0.45 eV where it comes nearest: it has 2 Y at 2.16 to 2.23 Å.", "The remaining notes are on the crystal's structure and ground state.", "In r²SCAN, a gap as narrow as this crystal's is often half the real one, or less."]}, "run_times": {"this_property": ["Our DFT code, r²SCAN single point (12 atoms, 40 k-points): 6 s on 4 vCPUs (AMD EPYC).", "Our DFT code, HSE06 single point with band energies (12 atoms, 72 k-points, bands at 2 k-points): 1.7 min on 16 vCPUs (AMD EPYC).", "Our DFT code, r²SCAN single point with band energies (12 atoms, 90 k-points, bands at 4 k-points): 12 s on 4 vCPUs (AMD EPYC).", "Our DFT code, r²SCAN DFPT Γ-point phonons, permittivity and Born charges with their ground state (12 atoms, 108 k-points, further k-points of its own for the field's response): 1.8 min on 16 vCPUs (AMD EPYC).", "pydefect, finite-size charge corrections, 13 runs: 2 s each on 4 vCPUs, summing to 26 s.", "Its runs, timed or not, include those on the perfect crystal, and any on an element, but not those behind its hull of competing phases."]}}